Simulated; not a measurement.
{"formula": "Zr3Al", "space_group": "Pmmn", "property": "relaxed structure and formation energy", "method": {"name": "r²SCAN", "program": "dft", "known_error": "On alloys and other crystals with few anions or none in our tests, it missed measured formation enthalpies by 0.05 eV per atom and volumes by 1.5% on average. Its competing phases and elements may have used any of our builds. Put on one zero, their energies agreed within 0.13 meV per atom in nine of ten, but about one magnetic run in fifty ended in another state."}, "notes": ["A learned potential took the relaxation's first steps, and DFT finished it. No distortion of lower symmetry was looked for, except any that an order of spins or orbitals brings, so the crystal may be unstable against one.", "The hull is built from a list of measured and predicted phases of these elements, in the same method. Most of those were relaxed by a learned potential and then loosely by DFT, which in a few left the potential's cell as it was.", "In our tests the cohesive energies of 22 transition metals missed by 0.4 eV per atom on average, and a compound carries its elements' errors in proportion.", "The states at the Fermi level are averaged over about 0.1 eV.", "A label such as Zr1 counts that element's sites, in the structure's order.", "The formation energy is relative to ω-Zr (lower in r²SCAN than its usual form) and fcc Al."], "structure": {"origin_choice": 2, "cell": {"a": 5.081, "b": 6.042, "c": 5.535}, "sites": [["Zr", "2a", 0.25, 0.25, 0.1344], ["Zr", "4e", 0.25, 0.001, 0.6609], ["Al", "2b", 0.25, 0.75, 0.17]], "relaxed_in": "r²SCAN", "before_relaxation": {"source": "a calculated one from the Alexandria database", "space_group": "Pmmn", "origin_choice": 2, "cell": {"a": 5.101, "b": 6.054, "c": 5.512}, "sites": [["Zr", "2a", 0.25, 0.25, 0.1374], ["Zr", "4e", 0.25, 0.0005, 0.6615], ["Al", "2b", 0.25, 0.75, 0.1702]]}}, "values": {"formation_energy_eV_per_atom": -0.27, "energy_above_hull_meV_per_atom": 39, "cohesive_energy_eV_per_atom": 5.44, "band_gap_eV": 0.0, "states_at_fermi_level_per_eV_per_atom": 0.78, "unenhanced_sommerfeld_coefficient_mJ_per_K2_per_mol_of_atoms": 1.83, "density_g_per_cm3": 5.88, "volume_Å3_per_atom": 21.24, "magnetic_order": "none", "dimensions_of_bonding": 3, "is_polar": false, "nearest_neighbours_Å": {"Zr–Zr": 3.01, "Zr–Al": 3.03}, "neighbours": {"Zr1": "8 Zr (2 at 3.02, 4 at 3.17 and 2 at 3.28 Å) and 4 Al (2 at 3.03 and 2 at 3.05 Å) [anticuboctahedron]", "Zr2": "8 Zr at 3.01 to 3.28 Å and 4 Al (2 at 3.10, 1 at 3.11 and 1 at 3.20 Å) [anticuboctahedron]", "Al": "12 Zr at 3.03 to 3.20 Å [anticuboctahedron]"}, "lowest_mixture_of_other_formulas": [{"formula": "Zr4Al3", "space_group": "P6/mmm", "share_of_atoms": 0.583, "formation_energy_eV_per_atom": -0.512, "structure_is_from": "the Materials Project"}, {"formula": "Zr", "share_of_atoms": 0.417}], "energy_above_that_mixture_meV_per_atom": 29}, "measured": ["Measured on Zr3Al (Pm-3m): band gap 0 eV (a metal, no gap).", "Measured on Zr3Al (Pm-3m): density 5.971 g/cm³ (X-ray density).", "Measured on Zr3Al (Pm-3m): volume 21.18 Å³/atom (diffraction)."], "notes_on_the_results": {"notes": ["The crystal lies 39 meV per atom above another structure of this formula, one from the Materials Project in space group Pm-3m. That structure has a formation energy of −0.309 eV per atom and 21.0 Å³ per atom, and is listed with 4 atoms in its primitive cell. On its own mesh of k-points, that structure's gap is zero in r²SCAN. The Materials Project or the COD lists a sample in that space group.", "No lower state came from starting with parallel or opposed spins."]}, "run_times": {"relaxation_and_ground_state": ["The learned potential PET-MAD, first guess at the structure, which DFT may not use (8 atoms): 9 s on 4 vCPUs (AMD EPYC).", "r²SCAN single point, 11 runs (8 atoms): from 8 s (200 k-points, light settings) to 40 s (200 k-points, spin-polarised, light settings) on 4 vCPUs (Intel Xeon), summing to 4.5 min.", "r²SCAN relaxation (8 atoms, 240 k-points, 5 steps): 8 s on 16 vCPUs (Intel Xeon).", "r²SCAN single point with band energies (8 atoms, 256 k-points, bands at 250 k-points): 12 s on 16 vCPUs (Intel Xeon).", "Together these used 24 vCPU-minutes."]}}